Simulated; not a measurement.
{"formula": "LaAu6Zn6", "space_group": "Immm", "property": "Bader charges", "method": {"name": "r²SCAN, with Bader's analysis of the density", "program": "our DFT code", "known_error": "In our tests on over 100 crystals, our DFT code's and VASP's mean charges of an element differed by 0.01 e in the median, and by about 0.3 e at most, in perchlorates, where our DFT code's match a calculation with all the electrons."}, "notes": ["Sites are numbered by element in the order of the structure's list, and are given only where an element's atoms differ by 0.05 e or more.", "A Bader charge is not an oxidation state: in a salt it's usually smaller, and in an alloy it also counts how the atoms share the space.", "Our own script averages the atoms' charges, and gives any maximum of the density on a bond between two like atoms of a non-metal or metalloid to those atoms.", "Electrons between the atoms, as in an electride, count as an atom's unless the density has a maximum there.", "The values leave out spin–orbit coupling."], "structure": {"cell": {"a": 5.18, "b": 9.033, "c": 9.547}, "sites": [["La", "2a", 0, 0, 0], ["Au", "4g", 0, 0.3399, 0], ["Au", "4i", 0, 0, 0.3459], ["Au", "4j", 0.5, 0, 0.1847], ["Zn", "4h", 0, 0.2576, 0.5], ["Zn", "8k", 0.25, 0.25, 0.25]], "relaxed_in": "r²SCAN", "starting_structure": "a calculated one from the Open Quantum Materials Database"}, "values": {"mean_charges_e": {"La": 1.67, "Au": -0.66, "Zn": 0.38}, "charges_of_unlike_sites_e": {"Au1": -0.61, "Au2": -0.58, "Au3": -0.79}, "mean_basin_volumes_Å3": {"La": 19.8, "Au": 21.5, "Zn": 12.4}}, "ground_state": {"method": "r²SCAN", "program": "our DFT code", "energy_above_hull_meV_per_atom": 14, "magnetic_order": "none"}, "run_times": {"this_property": ["Our DFT code, r²SCAN single point with Bader charges (13 atoms, 500 k-points): 17 s on 16 vCPUs (AMD EPYC)."]}}